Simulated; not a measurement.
{"formula": "Al0.5Rh1.5O3", "space_group": "R-3c", "property": "random alloy", "of": {"alloy": "(Al1-xRhx)2O3", "x": 0.75}, "method": {"name": "r²SCAN on a special quasirandom cell of 120 atoms, at 0 K and without the entropy of mixing; the gap is HSE06's without spin–orbit coupling, self-consistent on one k-point, plus what a dense mesh adds in the end members, and with degenerate band edges averaged", "program": "The DFT code, and icet 4.0 for the arrangement", "known_error": "In our tests on 13 compounds of Ru, Rh or Os without moments, to which it gave under 2.3 eV, HSE06's gap was always wider than the measured one, by 0.35 eV on average."}, "notes": ["The distances are means over each shared site's 6 nearest atoms.", "The formation energy is relative to fcc Rh, fcc Al and O₂ molecules."], "caution": "Some of these results are doubtful; see the notes after them.", "structure": {"cell": {"a": 5.049, "c": 13.72}, "sites": [[{"Al": 0.25, "Rh": 0.75}, "12c", 0, 0, 0.151], ["O", "18e", 0.3026, 0, 0.25]], "relaxed_in": "r²SCAN", "starting_structure": "one between the relaxed Al2O3 and Rh2O3, both begun in the structure of Al2O3, which is a measured one from the Crystallography Open Database"}, "values": {"band_gap_eV": 2.9, "band_gap_with_spin_orbit_eV": 2.89, "gap_type": null, "bowing_at_this_x_eV": null, "end_members_gaps_in_this_structure_eV": {"Al2O3": 8.1, "Rh2O3": 2.53}, "mixing_energy_meV_per_atom": 37.5, "interaction_parameter_eV_per_shared_site": 0.5, "formation_energy_eV_per_atom": -1.455, "density_g_per_cm3": 7.1, "volume_Å3_per_atom": 10.1, "volume_above_vegards_law_percent": 0.6, "mean_nearest_neighbour_distances_Å": {"Al–O": 1.95, "Rh–O": 2.05}}, "ground_state": {"method": "r²SCAN", "program": "dft", "energy_above_hull_meV_per_atom": 52}, "notes_on_the_results": {"notes": ["The valence top has only 44% of its weight at Γ and the conduction bottom has only 7% of its weight at Γ, unlike an end member's, so the gap counts as neither direct nor indirect. It may be narrower in a larger cell.", "The bowing has no value, since a band edge is unlike the end members'. Taken as they stand, the gaps would give 6.52 eV.", "That figure is of the gap at Γ, which is 8.10 eV in Al2O3 and 2.80 in Rh2O3.", "Among measured and predicted phases the hull is of Rh2O3 (Pbcn) and AlRhO3 (P6_3/mmc), and lies 15 meV per atom below the end members in this structure, from which the mixing energy is taken.", "The structure is the supercell's average, in Al2O3's symmetry, and the atoms lie up to 0.16 Å from its sites. A learned potential took the relaxation's first steps, and DFT finished it."]}, "run_times": {"this_property": ["r²SCAN single point, 3 runs (10 atoms): from 3 s (100 k-points, spin-polarised) to 6 s (448 k-points) on 4 vCPUs, summing to 14 s.", "r²SCAN relaxation (10 atoms, 100 k-points, 5 steps): 5 s on 4 vCPUs (Intel Xeon 6975P-C).", "r²SCAN single point with band energies, 2 runs (10 atoms, 100 k-points): 2 s (bands at 3 k-points) and 6 s (bands at 101 k-points) on 4 vCPUs (Intel Xeon 6975P-C).", "The learned potential PET-MAD, first guess at the structure, which DFT may not use (10 atoms): 11 s on 4 vCPUs (AMD EPYC).", "r²SCAN single point, 4 runs (10 atoms): from 4 s (432 k-points) to 6 s (8×8×8 k-mesh) on 4 vCPUs (AMD EPYC), summing to 20 s.", "r²SCAN relaxation (10 atoms, 6×6×6 k-mesh, 6 steps): 8 s on 4 vCPUs (AMD EPYC).", "r²SCAN relaxation (120 atoms, 2×2×2 k-mesh, 4 steps): 70 s on 16 vCPUs (Intel Xeon).", "r²SCAN single point with band energies, 5 runs (10 atoms): from 3 s (12 k-points, bands at 3 k-points) to 9 s (6×6×6 k-mesh, bands at 162 k-points) on 4 vCPUs (AMD EPYC), summing to 24 s.", "r²SCAN single point with band energies (120 atoms, 1 k-point, bands at 4 k-points): 13 s on 16 vCPUs (AMD EPYC).", "The learned potential PET-MAD, relaxations of the shaken end members, with the choice of their supercell (120 atoms): 43 s on 4 vCPUs (Intel Xeon).", "HSE06 single point with band energies, 4 runs (10 atoms, bands at 3 k-points): from 5 s (4×4×4 k-mesh) to 13 s (12 k-points) on 16 vCPUs, summing to 35 s.", "icet and the learned potential PET-MAD, search for a special quasirandom structure, and its relaxation to start DFT from (120 atoms): 56 s on 4 vCPUs (Intel Xeon).", "r²SCAN+SOC single point with band energies, 2 runs (10 atoms, 12 k-points, bands at 3 k-points): 4 to 5 s each on 4 vCPUs (AMD EPYC).", "HSE06 single point with unfolded bands (120 atoms, 1 k-point, bands at 2 k-points): 27 min on 16 vCPUs (Intel Xeon).", "Together these used 8.1 vCPU-hours.", "Its runs, timed or not, include those on its pure end members."]}}